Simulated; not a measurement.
{"formula": "Li2CaSiO4", "space_group": "I-42m", "property": "elastic stiffness", "method": {"name": "r²SCAN, from the stresses under strains of about 1% with the atoms relaxed, at 0 K", "program": "dft", "known_error": "In our tests of r²SCAN on semiconductors and insulators without moments, the bulk modulus was typically 6% from the measured one (167 crystals), and the shear modulus 4%, mostly too high (57)."}, "notes": ["The constants are the independent ones, in Voigt's notation, with x along a and y in the plane of a and b.", "The first three moduli are a polycrystal's, as Hill's means of Reuss's and Voigt's bounds, and they give the sound speeds and the Debye temperature. The hydrostatic bulk modulus is a single crystal's, in the limit of zero pressure. The minimum conductivity is Cahill's estimate of what vibrations alone would carry in the same solid fully disordered, at high temperature, and isn't the crystal's.", "An elastically stable crystal can still have unstable vibrations.", "The remaining notes are on the crystal's structure and ground state.", "The gap in r²SCAN is typically 20 to 30% too narrow, by our tests."], "structure": {"cell": {"a": 5.029, "c": 6.459}, "sites": [["Li", "4d", 0, 0.5, 0.25], ["Ca", "2a", 0, 0, 0], ["Si", "2b", 0, 0, 0.5], ["O", "8i", 0.1905, 0.1905, 0.3571]], "relaxed_in": "r²SCAN", "starting_structure": "a measured one from the Crystallography Open Database"}, "values": {"bulk_modulus_GPa": 103, "shear_modulus_GPa": 60.4, "young_modulus_GPa": 151, "poisson_ratio": 0.25, "elastically_stable": true, "elastic_constants_GPa": {"C11": 234, "C12": 50.0, "C13": 74.8, "C33": 108, "C44": 71.9, "C66": 56.1}, "density_g_per_cm3": 2.97, "hydrostatic_bulk_modulus_GPa": 97.2, "bulk_modulus_bounds_GPa": [97.2, 108], "shear_modulus_bounds_GPa": [55.7, 65.0], "universal_anisotropy_index": 0.95, "bulk_over_shear_modulus": 1.7, "young_moduli_along_x_y_z_GPa": [182, 182, 69.0], "linear_compressibilities_along_x_y_z_per_TPa": [1.72, 1.72, 6.84], "longitudinal_sound_speed_km_per_s": 7.86, "transverse_sound_speed_km_per_s": 4.51, "mean_sound_speed_km_per_s": 5.01, "debye_temperature_K": 687, "minimum_lattice_thermal_conductivity_W_per_m_K": 2.0}, "ground_state": {"method": "r²SCAN", "program": "dft", "energy_above_hull_meV_per_atom": 0, "magnetic_order": "none"}, "run_times": {"this_property": ["r²SCAN relaxation in a fixed cell for the elastic constants, 5 runs (8 atoms, 6×6×6 k-mesh): from 6 s (1 step) to 17 s (5 steps) on 4 vCPUs (AMD EPYC), summing to 64 s."]}}